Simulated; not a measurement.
{"formula": "HgCrO4", "space_group": "Cmcm", "property": "Bader charges", "method": {"name": "r²SCAN, with Bader's analysis of the density", "program": "our DFT code", "known_error": "In our tests on over 100 crystals, our DFT code's and VASP's mean charges of an element differed by 0.01 e in the median, and by about 0.3 e at most, in perchlorates, where our DFT code's match a calculation with all the electrons."}, "notes": ["Sites are numbered by element in the order of the structure's list, and are given only where an element's atoms differ by 0.05 e or more.", "A Bader charge is not an oxidation state: in a salt it's usually smaller, and in an alloy it also counts how the atoms share the space.", "Our own script averages the atoms' charges, and gives any maximum of the density on a bond between two like atoms of a non-metal or metalloid to those atoms.", "The values leave out spin–orbit coupling.", "The remaining notes are on the crystal's structure and ground state.", "The gap in r²SCAN is typically 20 to 30% too narrow, by our tests."], "structure": {"cell": {"a": 5.734, "b": 8.803, "c": 7.135}, "sites": [["Hg", "4a", 0, 0, 0], ["Cr", "4c", 0, 0.3624, 0.25], ["O", "8f", 0, 0.2583, 0.0637], ["O", "8g", 0.2403, 0.4716, 0.25]], "relaxed_in": "r²SCAN", "starting_structure": "a calculated one from the Materials Project"}, "values": {"mean_charges_e": {"Hg": 1.29, "Cr": 2.19, "O": -0.87}, "charges_of_unlike_sites_e": {"O1": -0.81, "O2": -0.93}, "mean_basin_volumes_Å3": {"Hg": 17.7, "Cr": 7.4, "O": 15.9}}, "ground_state": {"method": "r²SCAN", "program": "our DFT code", "energy_above_hull_meV_per_atom": 0, "magnetic_order": "none"}, "run_times": {"this_property": ["Our DFT code, r²SCAN single point with Bader charges (12 atoms, 240 k-points): 18 s on 4 vCPUs (AMD EPYC)."]}}